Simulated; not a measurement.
{"formula": "La3TaO7", "space_group": "Cmcm", "property": "core-level shift in X-ray photoemission", "of": {"line": "La 3d", "reference": "fcc lanthanum, in space group 225"}, "method": {"name": "r²SCAN without spin–orbit coupling, with a core electron taken out of one atom in a supercell of 88 atoms, and the valence electrons relaxed (ΔSCF). Our own script subtracts the reference crystal's result", "program": "VASP 6.6.1, with our DFT code and pydefect 0.10.1 for a charged supercell's images", "known_error": "We have set no line of La against a measurement, and it may miss by more than other elements' did. In our tests on 16 lines of oxides with a gap, 11 shifts were 0.4 to 1.5 eV above the measured ones, by 1.1 on average, and the others, which were Ti's and those of the narrow-gap Bi₂O₂Se, were up to 0.8 below them."}, "notes": ["The hole leaves the supercell charged. The screening part includes a correction of +0.42 eV for its periodic images, with the electrons' permittivity of 4.4 to 4.5 that our DFT code gives in r²SCAN.", "Counted from the valence band's top, as the known error's measurements of such crystals are too, a shift tells as much of that top as of the atom's charge. Counted from the Fermi level, as most spectra are, the line would lie higher by up to that top's real distance from the conduction band. The top is r²SCAN's, whose error differs between kinds of state, so a small shift between two crystals with unlike tops may be the functional's.", "A real line of La is often split, since a hole can change the filling of the f shell or couple to it, and this gives only one energy for it. The shell needn't screen the hole here as it does in the reference, which can itself shift the line by 1 eV or more. In our tests, a second code's shift was 0.7 eV lower than VASP's for La in LaN, and 1.2 for Ce in CeO₂.", "The sites of La are numbered as the structure lists them, and a value without a site is the mean over its atoms.", "A positive shift is a higher binding energy than the reference's. The initial-state part is from the level's depth in the ground state, and the screening part is positive where the hole is screened less well than in the reference. Satellites, vibrations and surfaces are left out.", "The level's depth is from the crystal's own cell, and the screening part from two runs of the supercell with the same settings, with the hole and without. There the hole's atom is a species of its own, and the others may have softer PAW files.", "The reference was calculated at its structure as relaxed in r²SCAN.", "The remaining notes are on the crystal's structure and ground state.", "In a wide-gap oxide of Ti, V, Nb, Ta, Mo or W, the gap in r²SCAN is typically 0 to 15% below the measured edge of absorption, by our tests."], "values": {"binding_energy_shift_eV": 0.33, "initial_state_part_eV": -3.66, "screening_part_eV": 3.99, "binding_energy_shift_by_site_eV": {"La1": 0.44, "La2": 0.28}, "initial_state_part_by_site_eV": {"La1": -3.35, "La2": -3.81}, "screening_part_by_site_eV": {"La1": 3.79, "La2": 4.09}, "counted_from": "the valence band's top", "reference_counted_from": "the Fermi level"}, "structure": {"cell": {"a": 11.198, "b": 7.58, "c": 7.778}, "sites": [["La", "4a", 0, 0, 0], ["La", "8g", 0.227, 0.2982, 0.25], ["Ta", "4b", 0, 0.5, 0], ["O", "4c", 0, 0.4375, 0.25], ["O", "8g", 0.1301, 0.0246, 0.25], ["O", "16h", 0.1242, 0.315, 0.533]], "relaxed_in": "r²SCAN", "starting_structure": "a calculated one from the Materials Project"}, "ground_state": {"method": "r²SCAN", "program": "our DFT code", "energy_above_hull_meV_per_atom": 0, "magnetic_order": "none"}, "notes_on_the_results": {"notes": ["Only the shift is given, since we have no measured line of the reference to set a scale."]}, "run_times": {"this_property": ["Our DFT code, r²SCAN DFPT permittivity and Born charges with their ground state (22 atoms, 36 k-points, 36-point k-mesh for the density and further k-points of its own for the field's response): 22 s on 16 vCPUs (AMD EPYC).", "pydefect, image-charge correction: 2 s on 4 vCPUs (AMD EPYC).", "Its runs, timed or not, include those on its reference."]}}